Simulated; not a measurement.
{"film": "amorphous In–Ga–Zn oxide (In:Ga:Zn = 1:3:6)", "defect": "one added F", "method": "Plane-wave PAW DFT in our DFT code, at the one k-point (¼, ¼, ¼) and at the film's own fixed lattice. r²SCAN found the structures, with the middle of a smooth cutoff at 330 eV in the searches and then at 540 eV. HSE06, DD-PBE0 and HISS are single points at those structures, at 510 eV. DD-PBE0 has 1/ε∞ = 0.288 of exact exchange, by the film's calculated ε∞, and HISS is a double range-separated hybrid. An even number of electrons was relaxed without spin, and then tested for a lower magnetic state in r²SCAN, but not in the hybrids. \"HSE06, relaxed\" is no single point, but has each structure converged again in HSE06. At each charge DFT relaxed starting structures about the site. Where a first round of those gave a form of the wanted sort, with an even number of electrons, a learned potential proposed more. The lowest form of that sort was taken, which needn't be the lowest in the cell. Where hops were searched, it then settled, step by step, into any lower minimum that it reaches with its charge kept, either over less than 0.2 eV or, if that minimum is no hop away, by a way no higher than its lowest hop. The film wasn't annealed about it. Only the ion F⁻ was searched, between the film's atoms or in the place of an O that it pushes out. The first starts lay within about 3.5 Å of the chosen O, and were followed wherever they relaxed to. A formation energy has the Fermi level at the same method's conduction edge, counts F from ½F₂ at rest, and has Kumagai and Oba's correction for a charge's images. A site that has no such form, as one that traps nothing, has no value. Two sites that lead to one form count once. Each quantity is over the sites that have it in all the methods shown, if there are at least four, and a method that lacks over a fifth of its sites isn't shown. Any groups are by the metals about the defect's anion, or for a level or a filling about the O that was taken out.", "film's_making": "The film is modelled by 8 cubic, periodic and stoichiometric cells of 154 atoms, with no surface and no hydrogen of their own. A learned potential cooled each from a melt, at 10 K/ps from 1,900 to 700 K, at no pressure. r²SCAN relaxed the cells to zero pressure, though a cube keeps a shear stress of about 1 GPa, and aged them: it put a vacancy (neutral, and +2) or a proton at each O, or a hydride beside each metal atom, relaxed, undid that and relaxed again, and kept any form that was over 0.04 eV lower with no O–O or metal–metal bond. A wider search can still find lower ones. A sputtered or ALD film isn't made so, and its structure may differ.", "known_errors": {"levels": "At 30 sites of ten such defects in three compositions, r²SCAN's search was repeated with up to twice the starts and other random shakes. Of their 55 forms, 51 kept their energy within 0.05 eV. The other four differed by 0.3 to 0.5 eV (20 to 35% of r²SCAN's mean gap), two each way, so a search can miss a lower form. In cells four times as large, relaxed again in r²SCAN at the lower cutoff and with no new search, 55 formation energies moved by 0.13 eV, and 39 levels by 0.12 (root mean squares; both about 9% of that gap). Those of charged added O, of two holes and of two trapped electrons moved by up to 0.5. At the same structures, 16 r²SCAN levels differed in VASP by 0.04 eV, and 47 formation energies by 0.08 (root mean squares; 3 and 6% of that gap)."}, "lab_check": {"levels": "No energy or level of this defect in an amorphous film was compared with a measurement, so those and their trends with composition are unchecked. In crystals, the enthalpies of making ZnF₂ and GaF₃ from their metals' oxides and F₂, with O₂ given off, were compared with measured ones, at 298 K and with r²SCAN's harmonic modes. HSE06's were 2.5% off (0.05 eV for each F; a root mean square), within our bar of 0.2 eV, r²SCAN's and DD-PBE0's 3%, and HISS's 6%. HSE06's gap of amorphous InGaZnO₄ is 21% under measured ones, and DD-PBE0's and HISS's are 8 to 9% over."}, "density_g/cm³": 5.44, "sites": "16 in 8 cells, each an O that was chosen at random, apart from its cell's others", "of_which_had_their_hops_searched,_and_so_could_settle_lower": 16, "mean_gap_eV": {"r²SCAN": 1.45, "HSE06": 2.63, "DD-PBE0": 3.7, "HISS": 3.53, "HSE06, relaxed": 2.68}, "the formation energy at charge −1, in eV": {"sites": 15, "mean": {"r²SCAN": -3.44, "HSE06": -3.45, "DD-PBE0": -3.95, "HISS": -4.05, "HSE06, relaxed": -3.47}, "standard_deviation": {"r²SCAN": 0.29, "HSE06": 0.3, "DD-PBE0": 0.31, "HISS": 0.33, "HSE06, relaxed": 0.3}, "least": {"r²SCAN": -4.24, "HSE06": -4.24, "DD-PBE0": -4.76, "HISS": -4.91, "HSE06, relaxed": -4.27}, "most": {"r²SCAN": -3.06, "HSE06": -3.05, "DD-PBE0": -3.55, "HISS": -3.47, "HSE06, relaxed": -3.07}, "HSE06's_mean_by_the_metals": {"GaZn": "-3.53 at 3 sites", "InZn2": "-3.34 at 3 sites", "Zn3": "-3.46 at 3 sites"}}}